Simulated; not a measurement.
{"formula": "Ti6NiSb2", "space_group": "P-62m", "property": "electric field gradients and quadrupole couplings", "method": {"name": "r²SCAN", "program": "our DFT code", "known_error": "In our tests on 74 crystals, none a known magnet or with a U, 83 quadrupole couplings lay typically 10% from the measured ones, but small ones can be far off, and in four salts with nearly degenerate d orbitals Fe's Mössbauer splittings were mostly 1.6 to 3 times too large."}, "notes": ["The gradients are for atoms at rest. Vzz is the tensor's principal value of largest size. A coupling is the size of eQVzz/h, for the isotope's tabulated quadrupole moment Q (Stone, IAEA, INDC(NDS)-0833, 2021). A site's number counts its element's sites in the structure's order.", "Spin–orbit coupling is left out, which can move the gradients at and beside Sb. In our tests it moved some heavy elements' by next to nothing, and Bi's in Bi₂Se₃ by over half.", "The gradient at Ni is less sure than the known error says. In our repeats of gradients over 0.3 × 10²¹ V/m² that passed our other checks, our DFT code's and VASP's sizes differed by over a quarter at 17 of 48 sites of Ni and 12 of 44 of Ir, against 4% of all others."], "caution": "Some of these results are doubtful; see the notes after them.", "structure": {"cell": {"a": 7.238, "c": 3.463}, "sites": [["Ti", "3f", 0.3928, 0, 0], ["Ti", "3g", 0.7627, 0, 0.5], ["Ni", "1a", 0, 0, 0], ["Sb", "2d", "1/3", "2/3", 0.5]], "relaxed_in": "r²SCAN", "starting_structure": "a calculated one from the Open Quantum Materials Database"}, "values": {"sites": {"Ti1": {"Vzz_1e21_V_per_m2": 3.05, "asymmetry": 0.77, "isotope": "49Ti", "quadrupole_coupling_size_MHz": 18.2, "highest_NQR_line_MHz": 3.66}, "Ti2": {"Vzz_1e21_V_per_m2": 1.49, "asymmetry": 0.45, "isotope": "49Ti", "quadrupole_coupling_size_MHz": 8.92, "highest_NQR_line_MHz": 1.87}, "Ni": {"Vzz_1e21_V_per_m2": 5.08, "asymmetry": 0.04, "isotope": "61Ni", "quadrupole_coupling_size_MHz": 19.9, "highest_NQR_line_MHz": 9.96}, "Sb": {"Vzz_1e21_V_per_m2": 5.87, "asymmetry": 0.08, "Vzz_axis": "along c", "isotope": "121Sb", "quadrupole_coupling_size_MHz": 77.1, "highest_NQR_line_MHz": 23.1}}}, "ground_state": {"method": "r²SCAN", "program": "our DFT code", "energy_above_hull_meV_per_atom": 0, "magnetic_order": "antiferromagnetic"}, "notes_on_the_results": {"notes": ["By Löwdin's projections, Sb's p orbital along the axis of Vzz holds 1.24 electrons, and the two across it 1.33 each on average. These counts move charge from anions to cations, so they compare only between sites with like neighbours, and to about 0.03 electron. In our tests an imbalance of under 0.2 electron followed the gradient poorly.", "At Ti1, Ti2 and Ni, a coarser mesh of k-points may change the gradient by up to a quarter, or by 0.04 × 10²¹ V/m² where it is small.", "The gradients are those of the magnetic state, whose order, uneven filling of the orbitals or slight distortion can give a site a gradient or an asymmetry that the structure's symmetry forbids. Where it makes a site's atoms differ, the largest is given. Vzz runs from +1.32 to +1.49 at Ti2. An NQR line leaves out the hyperfine field of that order, which would split it.", "The remaining notes are on the crystal's structure and ground state.", "Only some starts reach its moments, and DFT often gives such a metal moments that the real one lacks, so this one's may not be real.", "In its magnetic order, a distortion strains the crystal by up to 0.2%, which is averaged out in the structure that is given."]}, "run_times": {"this_property": ["Our DFT code, r²SCAN single point with electric field gradients, 2 runs (18 atoms, spin-polarised): 2.2 min (300 k-points) and 2.9 min (600 k-points) on 16 vCPUs (AMD EPYC).", "Our DFT code, r²SCAN single point (18 atoms, 512 k-points, spin-polarised): 3.3 min on 16 vCPUs (AMD EPYC).", "Together these used 2.2 vCPU-hours."]}}